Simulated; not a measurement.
{"formula": "RuAs", "space_group": "Pnma", "property": "relaxed structure and formation energy", "method": {"name": "r²SCAN", "program": "dft", "known_error": "On compounds other than oxides and halides in our tests, it missed measured formation enthalpies by 0.06 eV per atom and volumes by 1.6% on average. Its competing phases and elements may have used any of our builds. Put on one zero, their energies agreed within 0.13 meV per atom in nine of ten, but about one magnetic run in fifty ended in another state."}, "notes": ["A learned potential took the relaxation's first steps, and DFT finished it. No distortion of lower symmetry was looked for, except any that an order of spins or orbitals brings, so the crystal may be unstable against one.", "The hull is built from a list of measured and predicted phases of these elements, in the same method. Most of those were relaxed by a learned potential and then loosely by DFT, which in a few left the potential's cell as it was.", "In our tests the cohesive energies of 22 transition metals missed by 0.4 eV per atom on average, and a compound carries its elements' errors in proportion.", "The states at the Fermi level are averaged over about 0.1 eV.", "The formation energy is relative to hcp Ru and black As (not its usual form).", "Our list of phases has no other structure of this formula, so none was compared.", "The calculation leaves out spin–orbit coupling, which is strong on Ru, and can change or remove the moments, and with them the order and any gap.", "r²SCAN can give a metal moments that are too large, or that the real one lacks, and can choose the wrong order."], "structure": {"cell": {"a": 5.735, "b": 3.345, "c": 6.346}, "sites": [["Ru", "4c", 0.0028, 0.25, 0.2044], ["As", "4c", 0.3037, 0.25, 0.9304]], "relaxed_in": "r²SCAN", "before_relaxation": {"source": "a calculated one from the Materials Project", "space_group": "Pnma", "cell": {"a": 5.732, "b": 3.343, "c": 6.369}, "sites": [["Ru", "4c", 0.0054, 0.25, 0.2045], ["As", "4c", 0.3038, 0.25, 0.9301]]}}, "values": {"formation_energy_eV_per_atom": -0.307, "energy_above_hull_meV_per_atom": 32, "cohesive_energy_eV_per_atom": 4.89, "band_gap_eV": 0.0, "states_at_fermi_level_per_eV_per_atom": 0.17, "unenhanced_sommerfeld_coefficient_mJ_per_K2_per_mol_of_atoms": 0.41, "density_g_per_cm3": 9.6, "volume_Å3_per_atom": 15.22, "magnetic_order": "antiferromagnetic", "kind_of_order_is_decided_in_this_method": true, "net_moment_μB_per_formula_unit": 0.0, "dimensions_of_bonding": 3, "is_polar": false, "nearest_neighbours_Å": {"Ru–As": 2.45}, "neighbours": {"Ru": "6 As at 2.45 to 2.58 Å and 4 Ru (2 at 2.93 and 2 at 3.09 Å) [RuAs₆ octahedron, angles 71 to 104°]", "As": "6 Ru at 2.45 to 2.58 Å"}, "lowest_mixture_of_other_formulas": [{"formula": "RuAs2", "space_group": "Pnnm", "share_of_atoms": 0.75, "formation_energy_eV_per_atom": -0.451, "structure_is_from": "the Materials Project"}, {"formula": "Ru", "share_of_atoms": 0.25}], "energy_above_that_mixture_meV_per_atom": 32}, "notes_on_the_results": {"notes": ["Through its 6 As, Ru shares faces with 2 Ru, edges with 6 Ru, and corners with 12 Ru (Ru–As–Ru 124 to 137°).", "It has no gap, as the valence and conduction bands overlap, by at least 0.44 eV."]}, "run_times": {"relaxation_and_ground_state": ["r²SCAN single point, 8 runs (8 atoms): from 6 s (360 k-points, light settings) to 18 s (360 k-points, spin-polarised, light settings) on 4 vCPUs (AMD EPYC), summing to 96 s.", "r²SCAN single point, 12 runs (spin-polarised): from 9 s (8 atoms, 360 k-points, light settings) to 20 s (8 atoms, 756 k-points) on 16 vCPUs (AMD EPYC), summing to 2.7 min.", "r²SCAN relaxation, 2 runs (8 atoms, spin-polarised): 22 s (320 k-points, 8 steps) and 37 s (756 k-points, 6 steps) on 16 vCPUs (AMD EPYC).", "r²SCAN single point with band energies, 4 runs (8 atoms, 756 k-points, spin-polarised): from 20 s (bands at 25 k-points) to 55 s (bands at 981 k-points) on 16 vCPUs (AMD EPYC), summing to 2.3 min.", "Together these used 1.7 vCPU-hours."]}}